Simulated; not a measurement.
{"formula": "C12H44Cl2MnN8O10", "space_group": "P-1", "property": "magnetic ground state among collinear orders", "method": {"name": "r²SCAN+U+rVV10 (U = 1.7 eV on Mn)", "program": "dft", "known_error": "On oxides and halides with a U in our tests, it told rightly whether a magnet has a net moment or is an antiferromagnet in 158 of 184, missed measured ordered moments by 0.3 μB on average, and gave an order to 10 of 11 that really have none. Its competing phases and elements may have used any of our builds. Put on one zero, their energies agreed within 0.13 meV per atom in nine of ten, but about one magnetic run in fifty ended in another state."}, "notes": ["The moments are spins alone, and a site's is that within a sphere whose radius is about 0.4 of its atom's shortest bond.", "In our tests on oxides of divalent Mn or Ni, the gap in r²SCAN with a U was mostly too narrow, by up to 1.8 eV."], "caution": "Some of these results are doubtful; see the notes after them.", "values": {"magnetic_order": "ferromagnetic", "kind_of_order_is_decided_in_this_method": false, "net_moment_μB_per_formula_unit": 5.0, "magnetisation_T": 0.088, "site_moments_μB": {"Mn": 4.28}}, "structure": {"cell": {"a": 8.907, "b": 9.498, "c": 9.449, "alpha": 119.66, "beta": 101.66, "gamma": 95.06}, "sites": [["N", "2i", 0.1441, 0.8314, 0.5395], ["N", "2i", 0.1466, 0.7287, 0.2477], ["N", "2i", 0.1543, 0.5435, 0.3561], ["N", "2i", 0.3822, 0.7653, 0.457], ["H", "2i", 0.0424, 0.1953, 0.6538], ["H", "2i", -0.0348, 0.6242, 0.4515], ["H", "2i", -0.032, 0.5232, 0.1669], ["H", "2i", 0.132, 0.3275, 0.2824], ["H", "2i", 0.1158, 0.9764, 0.7355], ["H", "2i", 0.1274, 0.7878, 0.0918], ["H", "2i", 0.1241, 0.9679, 0.4195], ["H", "2i", 0.1371, 0.6504, 0.6056], ["H", "2i", 0.143, 0.4734, 0.1055], ["H", "2i", 0.2024, 0.2068, 0.3357], ["H", "2i", 0.2096, 0.7694, 0.9533], ["H", "2i", 0.1993, 0.1592, 0.8929], ["H", "2i", 0.306, 0.3228, 0.6084], ["H", "2i", 0.3304, 0.4069, 0.9086], ["H", "2i", 0.361, 0.8679, 0.7045], ["H", "2i", 0.3541, 1.0042, 0.6251], ["H", "2i", 0.3568, 0.9031, 0.3387], ["H", "2i", 0.3702, 0.5856, 0.5248], ["H", "2i", 0.3732, 0.5093, 0.3103], ["H", "2i", 0.3659, 0.6922, 0.204], ["H", "2i", 0.4126, 0.2116, 0.5133], ["H", "2i", 0.4345, 0.358, 0.0245], ["Mn", "1a", 0, 0, 0], ["C", "2i", 0.0859, 0.8409, 0.3877], ["C", "2i", 0.0934, 0.6589, 0.494], ["C", "2i", 0.0963, 0.5577, 0.2069], ["C", "2i", 0.3173, 0.8766, 0.593], ["C", "2i", 0.3272, 0.5934, 0.4126], ["C", "2i", 0.3196, 0.7756, 0.3066], ["O", "2i", 0.121, 0.059, 0.8545], ["O", "2i", 0.1425, 0.2114, 0.2387], ["O", "2i", 0.1483, 0.837, 0.0247], ["O", "2i", 0.3011, 0.2119, 0.5138], ["O", "2i", 0.3267, 0.3394, 0.9595], ["Cl", "2i", 0.3311, 0.5751, 0.8124]], "relaxed_in": "r²SCAN+U+rVV10 (U = 1.7 eV on Mn)", "starting_structure": "a measured one from the Crystallography Open Database"}, "ground_state": {"method": "r²SCAN+U+rVV10", "program": "dft", "energy_above_hull_meV_per_atom": 130}, "notes_on_the_results": {"notes": ["Its volume ends 7% smaller than in the measured structure from which it began. The calculation leaves out thermal and zero-point expansion.", "The magnetic order is undecided, since the lowest states are too close to rank with confidence. One of them has opposed spins and no net moment, and the values are for another. The spins lie 8.9 Å or more apart and hardly couple, so they would be paramagnetic at all but the lowest temperatures.", "This is the lowest state found from eight collinear starts. With the full k-points, and relaxed only where that promised a gain, the best other state, in which the share of Mn–Mn pairs that are opposed is none at 8.91 Å, all at 9.45 Å and none at 9.50 Å, lies within 0.1 meV per Mn of it."]}}